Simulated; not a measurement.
{"formula": "TaPt4Be3", "space_group": "P4/mmm", "property": "relaxed structure and formation energy", "method": {"name": "r²SCAN", "program": "our DFT code", "known_error": "On alloys and other crystals with few anions or none in our tests, it missed measured formation enthalpies by 0.05 eV per atom and volumes by 1.5% on average. Its competing phases and elements may have used any of our builds. Put on one zero, their energies agreed within 0.13 meV per atom in nine of ten, but about one magnetic run in fifty ended in another state."}, "notes": ["A learned potential took the relaxation's first steps, and DFT finished it. No distortion of lower symmetry was looked for, except any that an order of spins or orbitals brings, so the crystal may be unstable against one.", "The values with spin–orbit coupling rest on a further run, with no atom moved. All the others leave it out. In our tests on six compounds, our DFT code and VASP differed by 0.01 eV per atom on average in the coupling's effect on the formation energy.", "The hull is built from a list of measured and predicted phases of these elements, in the same method. Most of those were relaxed by a learned potential and then loosely by DFT, which in a few left the potential's cell as it was.", "In our tests the cohesive energies of 22 transition metals missed by 0.4 eV per atom on average, and a compound carries its elements' errors in proportion.", "The states at the Fermi level are averaged over about 0.1 eV.", "A label such as Pt1 counts that element's sites, in the structure's order.", "The formation energy is relative to bcc Ta, fcc Pt and hcp Be.", "Our list of phases has no other structure of this formula, so none was compared."], "values": {"formation_energy_eV_per_atom": -0.773, "energy_above_hull_meV_per_atom": 0, "cohesive_energy_eV_per_atom": 6.03, "band_gap_eV": 0.0, "states_at_fermi_level_per_eV_per_atom": 0.28, "unenhanced_sommerfeld_coefficient_mJ_per_K2_per_mol_of_atoms": 0.66, "density_g_per_cm3": 16.43, "volume_Å3_per_atom": 12.49, "magnetic_order": "none", "formation_energy_with_spin_orbit_eV_per_atom": -0.756, "band_gap_with_spin_orbit_eV": 0.0, "states_at_fermi_level_with_spin_orbit_per_eV_per_atom": 0.28, "dimensions_of_bonding": 3, "is_polar": false, "nearest_neighbours_Å": {"Pt–Be": 2.44, "Ta–Ta": 2.8}, "neighbours": {"Ta": "4 Ta at 2.80 Å and 8 Pt at 2.86 Å [cuboctahedron]", "Pt1": "4 Be at 2.44 Å, 5 Pt (4 at 2.80 and 1 at 2.87 Å) and 4 Ta at 2.86 Å", "Pt2": "8 Be (4 at 2.44 and 4 at 2.46 Å) and 6 Pt (4 at 2.80, 1 at 2.84 and 1 at 2.87 Å)", "Be1": "8 Pt at 2.44 Å and 6 Be (4 at 2.80 and 2 at 2.88 Å)", "Be2": "8 Pt (4 at 2.44 and 4 at 2.46 Å) and 5 Be (4 at 2.80 and 1 at 2.88 Å)"}, "shortest_distances_of_other_pairs_Å": {"Ta–Be": 3.47}, "lowest_mixture_of_other_formulas": [{"formula": "TaPt5Be4", "space_group": "P4/mmm", "share_of_atoms": 0.625, "formation_energy_eV_per_atom": -0.772, "structure_is_by_analogy": true}, {"formula": "TaPt3Be2", "space_group": "P4/mmm", "share_of_atoms": 0.375, "formation_energy_eV_per_atom": -0.773, "structure_is_from": "Alexandria"}], "energy_above_that_mixture_meV_per_atom": 0}, "structure": {"cell": {"a": 2.805, "c": 12.7}, "sites": [["Ta", "1a", 0, 0, 0], ["Pt", "2h", 0.5, 0.5, 0.1618], ["Pt", "2h", 0.5, 0.5, 0.388], ["Be", "1b", 0, 0, 0.5], ["Be", "2g", 0, 0, 0.2732]], "relaxed_in": "r²SCAN", "before_relaxation": {"source": "a guess, made by putting other elements into another crystal's structure, and relaxing or resizing it with learned potentials", "space_group": "P4/mmm", "cell": {"a": 2.812, "c": 12.649}, "sites": [["Ta", "1a", 0, 0, 0], ["Pt", "2h", 0.5, 0.5, 0.1617], ["Pt", "2h", 0.5, 0.5, 0.3878], ["Be", "1b", 0, 0, 0.5], ["Be", "2g", 0, 0, 0.2737]]}}, "notes_on_the_results": {"notes": ["The relaxed crystal is itself among the listed phases, one built by analogy with a form of TaPt₄Zn₃.", "No lower state came from starting with parallel or opposed spins."]}, "run_times": {"relaxation_and_ground_state": ["The learned potential PET-MAD, first guess at the structure, which DFT may not use (8 atoms): 10 s on 4 vCPUs (AMD EPYC).", "Our DFT code, r²SCAN single point, 11 runs: from 6 s (8 atoms, 324 k-points, light settings) to 39 s (16 atoms, 162 k-points, spin-polarised, light settings) on 4 vCPUs, summing to 2.4 min.", "Our DFT code, r²SCAN single point (16 atoms, 200 k-points, spin-polarised, light settings): 34 s on 16 vCPUs (Intel Xeon).", "Our DFT code, r²SCAN relaxation (8 atoms, 507 k-points, 7 steps): 14 s on 4 vCPUs (Intel Xeon).", "Our DFT code, r²SCAN single point with band energies (8 atoms, 484 k-points, bands at 223 k-points): 13 s on 4 vCPUs (Intel Xeon).", "Our DFT code, r²SCAN single point with density of states (8 atoms, 200 k-points, 1,600-point k-mesh for the density of states): 16 s on 4 vCPUs (Intel Xeon).", "Our DFT code, r²SCAN+SOC single point with density of states (8 atoms, 200 k-points, 1,600-point k-mesh for the density of states): 13 s on 16 vCPUs (Intel Xeon).", "Together these used 26 vCPU-minutes."]}}